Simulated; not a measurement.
{"formula": "La2Zr2O7", "space_group": "Fd-3m", "property": "surface energy and band edges", "of": {"face": "(3 3 1)", "terminations": ["O, with O at 0.11 Å, 2 La (out of La3ZrO4) at 0.42 Å and O at 0.73 Å beneath it as cut", "LaZrO4 (out of La3ZrO4), with 2 O at 0.61 Å beneath it as cut"]}, "method": {"name": "r²SCAN on a slab", "program": "dft"}, "notes": ["The cut isn't flat, but goes round some atoms.", "The cut breaks 9.4 La–O (2.34 to 2.64 Å) and 7.1 Zr–O (2.11 Å) bonds per nm², for the two new faces together.", "The slab's two sides differ, so its energy and stress are their means, and any pair of numbers is in the order of the terminations.", "The slab is bare and stoichiometric. A learned potential (PET-OMat) chose its cut.", "The remaining notes are on the crystal's structure and ground state.", "The gap in r²SCAN is typically 20 to 30% too narrow, by our tests."], "caution": "Some of these results are doubtful; see the notes after them.", "structure": {"origin_choice": 2, "cell": {"a": 10.814}, "sites": [["La", "16c", 0, 0, 0], ["Zr", "16d", 0.5, 0.5, 0.5], ["O", "8a", 0.125, 0.125, 0.125], ["O", "48f", 0.4184, 0.125, 0.125]], "relaxed_in": "r²SCAN", "starting_structure": "a measured one from the Crystallography Open Database", "slab": {"atoms": 176, "thickness_A": 19.8, "surface_cell": {"a": 7.65, "b": 17.1, "gamma": 77.1}}}, "values": {"mean_surface_energy_J_per_m2": null, "ionisation_energy_eV": null, "electron_affinity_eV": null}, "ground_state": {"method": "r²SCAN", "program": "dft", "energy_above_hull_meV_per_atom": 0, "magnetic_order": "none"}, "notes_on_the_results": {"notes": ["As cut, the slab has an electric field inside, from a polar cut or from charge that passes between its sides, and it wasn't relaxed. Another termination of this face needn't have one. Such a field tilts a slab's levels, and makes its energy depend on its thickness. So its figures are unreliable, and none is given as a value.", "The remaining notes are on the crystal's structure and ground state.", "Learned potentials relaxed some other structures of this formula and put them higher, and DFT didn't calculate them, so one may still be lower."], "on_the_method": {"known_error": "None applies, since it gives no value."}}, "run_times": {"this_property": ["The learned potential PET-OMat, first guess at the structure, which DFT may not use (22 atoms): 8 s on 4 vCPUs (AMD EPYC).", "The learned potential PET-OMat, screening and relaxations of candidate slabs, 7 runs: from 75 s (at most 128 atoms, 1 face) to 5.2 min (at most 200 atoms, 1 face) on 16 vCPUs, summing to 18 min.", "r²SCAN single point, 23 runs: from 14 s (22 atoms, 66 k-points) to 77 min (176 atoms, 6 k-points, cell with vacuum) on 16 vCPUs, summing to 4.3 h.", "r²SCAN single point, 6 runs (22 atoms): from 7 s (36 k-points) to 28 s (90 k-points) on 4 vCPUs (AMD EPYC), summing to 94 s.", "r²SCAN single point, 8 runs (cell with vacuum): from 29 min (132 atoms, 40 k-points) to 2.8 h (176 atoms, 32 k-points) on 32 vCPUs (AMD EPYC), summing to 7.7 h.", "r²SCAN relaxation in a fixed cell, 2 runs (3 k-points, cell with vacuum): 12 min (110 atoms, 6 steps) and 52 min (176 atoms, 9 steps) on 16 vCPUs (AMD EPYC).", "r²SCAN single point with band energies (176 atoms, 6 k-points, bands at 10 k-points, cell with vacuum): 36 min on 16 vCPUs (AMD EPYC).", "r²SCAN single point with band energies, 2 runs (22 atoms, bands at 1 k-point): 3 s (16 k-points) and 6 s (3×3×3 k-mesh) on 4 vCPUs (AMD EPYC).", "HSE06 single point (22 atoms, 16 k-points): 33 s on 16 vCPUs (Intel Xeon).", "HSE06 single point (110 atoms, 2 k-points, cell with vacuum): 96 min on 32 vCPUs (Intel Xeon).", "Together these used 400 vCPU-hours.", "These runs were for 11 cuts of its faces together."]}}